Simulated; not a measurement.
{"title": "A matched pair for the selective deposition of Ru: Ru(EtCp)₂, with triazole as the inhibitor, on Cu(111) and on SiOCH", "precursor": "Ru(EtCp)₂ [bis(ethylcyclopentadienyl)ruthenium]", "inhibitor": "triazole [1,2,4-triazole]", "co-reactant": "H₂ [hydrogen]", "series": ["Selective deposition: Ru(EtCp)₂ [bis(ethylcyclopentadienyl)ruthenium], after each inhibitor, on two surfaces. The first is bare Cu(111), and the second is methylated amorphous SiO₂ (a model of SiOCH), with 2.8 Si–CH₃ and 1.4 OH per nm²"], "method": "Plane-wave PAW DFT, on periodic slabs. Learned potentials quenched any glass and proposed the poses and paths, and r²SCAN+rVV10 refined the lowest, so it gives the structures, bond lengths and charges. The other functionals' energies are single points on those structures, with hybrids only where the slab has a gap. A lower pose or path may exist, and only a few sorts of first reaction were searched. On a layer those were up to three sorts at what is left of the surface, and one attack on the inhibitor.", "known_errors": "Such calculations failed our test of whether they predict a measured selectivity. A kinetic rule, which we fixed beforehand, turned their energies into a call of growth on one surface, on the other, or with no selectivity. It was right for 22 of 50 published cases (44%), where always saying “no selectivity” is right for 25. Of the 25 selective cases it got 6 and had 3 backwards, and it called 9 of the other 25 selective. Where all the functionals agreed it was right for 19 of 38. On 24 further cases it got 11, as does that same guess. This tests the slabs, the energies and that rule together, and says nothing of any one energy's accuracy. The simpler comparisons of rates that are given here weren't tested themselves, and neither they nor the methods' agreement should be read as a forecast of whether or where a film grows. Each surface is one small, ideal patch, which is taken to stay as it is. A rate is that of the most reactive site that was found, however scarce, so a face with few such sites can seem as reactive as one with many. Steps, grain boundaries, dirt, later reactions, the precursor's decomposition in the gas and the growth of nuclei are left out, so a ratio of first steps' rates isn't a film's selectivity. This method's transition states missed our check against measurements: r²SCAN+rVV10 put 18 of 19, mostly of small molecules on silicon and metals, lower against the gas than experiments do, and was off by 0.38 eV on average (76% of their mean size, or 3.7 decades in a rate at 250 °C), and rev-vdW-DF2 by 0.30 eV (59%). A second check judged r²SCAN+rVV10's mean errors by pass marks that we fixed beforehand. Its measurements are mostly of small molecules, and its desorptions mostly of weakly bound ones, near 200 K. The 55 free-energy barriers to desorption from metals were 22% off, mostly too high, which passes, but is no better than guessing one value for all (rev-vdW-DF2 was 30% off, mostly too low, and misses). Without Au and Ag r²SCAN+rVV10's error is 32%, which would miss. The 31 on bare oxides and graphite were 18% off, which passes (rev-vdW-DF2 was 29% off, and misses). The 20 prefactors of desorption were 1.5 decades off, mostly too high, which only just passes, but is no better than guessing one value for all. The 16 free-energy barriers to a first reaction on metals were 26% off, mostly too low, which misses (rev-vdW-DF2 was 26% off, mostly too low, and misses). The 14 free-energy barriers to a layer's decomposition on metals were 51% off, mostly too high, which misses, and is no better than guessing one value for all (rev-vdW-DF2 was 50% off, and misses). The worst was four times too high, in a perfect layer that left its fragments no free site, and 3 more layers gave no value. The 10 chances that a precursor reacts at a collision were 4.2 decades off, too high in 8, which misses, and is no better than guessing one value for all (rev-vdW-DF2 was 4.0 decades off, too high in 8, and misses). About half of those references are our estimates from the dose that saturates a face, whereas the calculation is for its best site. The 12 chances that H₂ or CH₄ reacts at a collision with a metal were 1.6 decades off, too high in 12, which passes (rev-vdW-DF2 was 1.0 decades off, too high in 10, and passes). The 43 full layers' densities were 27% off, which misses. On metals the outcome was right for 42 of 43 molecules that react on heating, and 18 of 27 that leave whole, which misses. Another 5 of its slowest cases hadn't ended. No rate was checked for a precursor of Mo, Ru or Hf, on a native oxide, or for any precursor on a layer. The SiOCH slab may not be in its lowest form. ", "definitions": "Energies are electronic ones, in eV, with no zero-point term. A binding energy, a top and a reaction energy count from the surface and the molecule apart, and are negative where they lie lower. A reaction's top is its highest saddle, or what stands in for one, and its products may lie higher still. Its barrier is that top above the whole molecule's bound state, as it's given. No barrier was searched between that state and the gas or a path's start, so the desorption barrier is taken as the binding's size. A reaction's values are those of the site where its path was followed, and its product may lie lower at another. A table of the fastest reaction's rates takes each method's own fastest at each temperature. But on a layer each reaction's way in from the gas was followed too, and gives the top where it's the harder step. A layer's loss counts from the intact layer, with any co-reactant apart. It's that of one of the better-held molecules, so a weaker one may go sooner, and the last ones later. A method that has no value for it is given r²SCAN+rVV10's in the fates. Those and the uptakes are a freshly dosed layer's, before any co-reactant. A star marks what is bound to the surface, and ·H a molecule or ligand that has taken up a hydrogen.", "rates": {"about": "Rates are by transition-state theory, from each named method's energies on r²SCAN+rVV10's structures, with a value for each temperature. The spread is the range of the methods' logarithms. rev-vdW-DF2 and optB88-vdW are close kin, so their agreement shows little. Gases are ideal, with their translation, rigid rotation, symmetry number and spin. Calculated vibrations are r²SCAN+rVV10's harmonic ones, of the whole molecule and of the surface's light atoms that it engages. A small imaginary one counts as real, and any under 50 cm⁻¹ is raised to that. Estimated vibrations come from a rule of ours, which turns a gas's rigid motions into soft vibrations and is fitted to calculated ones, so their prefactors are only typical ones. On 919 calculated states, most of them outside that fit, it misses the free energy's thermal part by 12% on average (about 13-fold in a rate at 280 °C), and by far more with bulky ligands, so it's shifted to match a like calculated state where there is one. For a bulky precursor that is bonded or reacting on an insulator's layer, that shift instead comes from fits of ours to how tightly its structure is held, made on about 4,000 calculated states. With each face left out in turn, they miss those states' thermal part by 5% on average (about threefold in a rate at 250 °C). They're less sure in the most crowded states, and at a top that is no saddle. On a conductor's layer the same fits are used, and are less sure, since they were made on insulators. They're corrected there by half of their mean miss on the clean face, for that precursor or else for others. Every site is taken to cover 0.2 nm², to match the calculated one, to ignore its neighbours and to trap each molecule that strikes it while it's empty. Desorption follows from that by detailed balance. “At once” marks a constant over kT/h, about 10¹³ s⁻¹, where this theory fails and no spread is given. A reaction's rate is how fast an unreacted site is converted for good, if that were its only reaction. A product can fall back until its by-product leaves, or until a further step uses it up, which is assumed to take a second. Only the time that a site spends unreacted is counted, so a rate can exceed that step's. A layer's group that leaves as a molecule counts as lost only once it's in the gas. An H atom that splits off an arriving molecule on a metal is assumed not to return. The rate includes the wait for a molecule, so it can't exceed the collisions, and methods that all reach that limit may still differ on the barrier. Tunnelling, other conformers and a weakly bound molecule's free gliding are left out, so the spread isn't the whole error. These are single steps on an ideal face, and not rates of growth.", "celsius": [150, 250, 350], "pressures_Pa": {"precursor": 10, "inhibitor": 100, "co-reactant": 100}}, "surfaces": {"Cu(111)": {"is": "bare Cu(111)", "work_function_eV": {"r²SCAN+rVV10": 4.93}}, "SiOCH": {"is": "methylated amorphous SiO₂ (a model of SiOCH), with 2.8 Si–CH₃ and 1.4 OH per nm²", "note": "This is one patch of 1.5 nm² of one glass, whose sites differ from each other and from other patches'. It has strained small rings, and hollows about 5 Å deep. Its methyls are all on top, where a real low-k film also has them inside, and often pores.", "slab's_band_edges_from_the_vacuum_eV": {"r²SCAN+rVV10": {"highest_filled": -7.73, "lowest_empty": -1.43}, "HSE06-D3(BJ)": {"highest_filled": -8.57, "lowest_empty": -1.24}}}}, "precursor_on_the_clean_surfaces": {"Cu(111)": {"cell": "0.88 nm², 64 atoms before the gas, 4×4 k-points and 510 eV", "whole_molecule": {"held_by": "no bond or hydrogen bond, going by distances", "shortest_distances_Å": {"its H to the face's Cu": 2.29}, "bader_charge_of_the_bound_molecule_e": -0.06, "binding_energy_eV": {"r²SCAN+rVV10": -1.11, "optB88-vdW": -1.16}, "vibrations": "calculated", "desorption": {"log10_prefactor_per_second_at_250_C": 16.8, "log10_rate_constant_per_second": {"r²SCAN+rVV10": [4.1, 6.6, 8.2], "rev-vdW-DF2": [6.8, 8.8, 10.0], "optB88-vdW": [3.6, 6.1, 7.8], "spread": [3.2, 2.7]}}}, "fastest_reaction_by_r²SCAN+rVV10_at_250_C": {"equation": "Ru(EtCp)₂ → C₁₄H₁₇Ru* + H*, by C–H scission", "doubts": ["Some of these results are doubtful; see the notes after them."], "sort": "scission of one of its C–H bonds", "lengths_at_its_top_Å": {"C–H, parting": 1.61}, "bader_charge_of_the_gas's_atoms_at_its_end_e": -0.65, "barrier_eV": {"r²SCAN+rVV10": 1.07, "rev-vdW-DF2": 1.22, "optB88-vdW": 1.33, "spread": "0.26 eV (24%)"}, "top_eV": {"r²SCAN+rVV10": -0.04, "rev-vdW-DF2": 0.34, "optB88-vdW": 0.17, "spread": "0.38 eV"}, "reaction_energy_eV": {"r²SCAN+rVV10": -1.02, "rev-vdW-DF2": -0.47, "optB88-vdW": -0.62, "spread": "0.55 eV (54%)"}, "vibrations": "calculated and estimated", "log10_prefactor_per_second_at_250_C": 12.4, "notes_on_the_results": {"doubts": ["By r²SCAN+rVV10 at 250 °C its H could return within a second, so its rate holds only if that H is carried off.", "On its path the molecule comes near its periodic image, so the values include that contact."]}}, "log10_rate_of_the_fastest_reaction_per_site_per_second": {"r²SCAN+rVV10": [1.4, 1.3, 1.0], "rev-vdW-DF2": [-2.8, -2.1], "optB88-vdW": [-1.5, -0.8, -0.7]}, "other_reactions": [{"equation": "Ru(EtCp)₂ → Ru(EtCp)* + EtCp*", "doubts": ["Its top is the highest structure on the lowest way through all that DFT's search calculated, and may be no true saddle.", "Some of these results are doubtful; see the notes after them."], "r²SCAN+rVV10": {"reaction_energy_eV": -0.8}, "notes_on_the_results": {"doubts": ["At 250 °C its product mostly falls back.", "On its path the molecule comes near its periodic image, so the values include that contact."]}}]}, "SiOCH": {"cell": "1.45 nm², 109 atoms before the gas, 1×1 k-points and 540 eV", "whole_molecule": {"held_by": "no bond or hydrogen bond, going by distances", "shortest_distances_Å": {"its C to the face's H": 2.1}, "bader_charge_of_the_bound_molecule_e": 0.03, "binding_energy_eV": {"r²SCAN+rVV10": -0.84, "rev-vdW-DF2": -0.77, "optB88-vdW": -1.1, "HSE06-D3(BJ)": -0.97, "ωB97M-V": -0.9, "spread": "0.33 eV (39%)"}, "vibrations": "calculated", "desorption": {"log10_prefactor_per_second_at_250_C": 17.3, "log10_rate_constant_per_second": {"r²SCAN+rVV10": [8.6, 10.3, 11.4], "rev-vdW-DF2": [9.3, 10.9, 11.9], "optB88-vdW": [5.5, 7.8, 9.3], "HSE06-D3(BJ)": [7.0, 9.0, 10.3], "ωB97M-V": [7.8, 9.6, 10.8], "spread": [3.1, 2.6]}}}, "fastest_reaction_by_r²SCAN+rVV10_at_250_C": {"equation": "O–H* + Ru(EtCp)₂ → O–Ru(EtCp)* + EtCpH", "doubts": ["Some of these results are doubtful; see the notes after them."], "sort": "exchange of its EtCp with the face's O–H", "lengths_at_its_top_Å": {"O–H, parting": 1.24, "H–C, forming": 1.35, "Ru–O, forming": 2.17}, "barrier_eV": {"r²SCAN+rVV10": 2.02, "rev-vdW-DF2": 1.98, "optB88-vdW": 1.91, "HSE06-D3(BJ)": 2.21, "ωB97M-V": 2.35, "spread": "0.44 eV (22%)"}, "top_eV": {"r²SCAN+rVV10": 1.18, "optB88-vdW": 0.81, "HSE06-D3(BJ)": 1.24, "ωB97M-V": 1.44}, "reaction_energy_with_the_by_product_in_the_gas_eV": {"r²SCAN+rVV10": 1.98, "rev-vdW-DF2": 1.89, "optB88-vdW": 1.57, "ωB97M-V": 2.02}, "desorption_barrier_of_the_by_product_eV": {"r²SCAN+rVV10": 1.73, "rev-vdW-DF2": 1.62, "optB88-vdW": 1.71, "HSE06-D3(BJ)": 1.57, "ωB97M-V": 1.57, "spread": "0.16 eV (9%)"}, "vibrations": "calculated", "log10_prefactor_per_second_at_250_C": 12.2, "notes_on_the_results": {"doubts": ["A stretch of its way has no located saddle, and a higher one may lie there."]}}, "log10_rate_of_the_fastest_reaction_per_site_per_second": {"r²SCAN+rVV10": [-18.6, -14.5, -11.5], "rev-vdW-DF2": [-17.8, -13.6, -10.9], "optB88-vdW": [-13.9, -10.6, -8.3], "HSE06-D3(BJ)": [-18.7, -14.3, -11.4], "ωB97M-V": [-19.5, -15.1, -12.5], "spread": [5.6, 4.5, 4.2]}}}, "inhibitor_on_the_clean_surfaces": {"Cu(111)": {"cell": "0.88 nm², 64 atoms before the gas, 4×4 k-points and 510 eV", "whole_molecule": {"held_by": "1 bond between its N and the face's Cu", "shortest_distances_Å": {"its N to the face's Cu": 2.02}, "bader_charge_of_the_bound_molecule_e": 0.04, "binding_energy_eV": {"r²SCAN+rVV10": -0.95, "rev-vdW-DF2": -0.75, "optB88-vdW": -0.8, "spread": "0.20 eV (21%)"}, "vibrations": "calculated", "desorption": {"log10_prefactor_per_second_at_250_C": 16.5, "log10_rate_constant_per_second": {"r²SCAN+rVV10": [6.3, 8.3, 9.6], "rev-vdW-DF2": [8.7, 10.2, 11.2], "optB88-vdW": [8.1, 9.7, 10.8], "spread": [1.9]}}}, "fastest_reaction_by_r²SCAN+rVV10_at_250_C": {"equation": "triazole → C₂H₂N₃* + H*, by N–H scission", "doubts": ["Some of these results are doubtful; see the notes after them."], "sort": "scission of its N–H bond", "lengths_at_its_top_Å": {"N–H, parting": 1.47}, "bader_charge_of_the_gas's_atoms_at_its_end_e": -0.87, "barrier_eV": {"r²SCAN+rVV10": 0.99, "rev-vdW-DF2": 1.03, "optB88-vdW": 1.08, "spread": "0.09 eV (9%)"}, "top_eV": {"r²SCAN+rVV10": 0.03, "rev-vdW-DF2": 0.28, "optB88-vdW": 0.28, "spread": "0.25 eV"}, "vibrations": "calculated", "log10_prefactor_per_second_at_250_C": 13.0, "notes_on_the_results": {"doubts": ["By r²SCAN+rVV10 at 250 °C its H could return within a second, so its rate holds only if that H is carried off."]}}, "log10_rate_of_the_fastest_reaction_per_site_per_second": {"r²SCAN+rVV10": [2.7, 2.5], "rev-vdW-DF2": [-0.2, 0.2, 0.4], "optB88-vdW": [-0.2, 0.2, 0.5]}, "other_reactions": [{"equation": "triazole → C₂H₂N₃* + H*, by C–H scission"}, {"equation": "triazole → C₂H₃N₃*, with its ring open", "doubts": ["Some of these results are doubtful; see the notes after them."], "notes_on_the_results": {"doubts": ["Its reaction energy is that of a lower form of the product, to which no way was calculated."]}}]}, "SiOCH": {"cell": "1.45 nm², 109 atoms before the gas, 1×1 k-points and 540 eV", "whole_molecule": {"held_by": "1 hydrogen bond between its N and the face's H and 1 hydrogen bond between its H and the face's O", "shortest_distances_Å": {"its N to the face's H": 1.66, "its H to the face's O": 1.86}, "bader_charge_of_the_bound_molecule_e": 0.04, "binding_energy_eV": {"r²SCAN+rVV10": -0.99, "rev-vdW-DF2": -0.95, "optB88-vdW": -1.11, "HSE06-D3(BJ)": -1.04, "ωB97M-V": -0.99, "spread": "0.16 eV (16%)"}, "vibrations": "calculated", "desorption": {"log10_prefactor_per_second_at_250_C": 17.3, "log10_rate_constant_per_second": {"r²SCAN+rVV10": [6.6, 8.7, 10.0], "rev-vdW-DF2": [7.1, 9.0, 10.3], "optB88-vdW": [5.2, 7.5, 9.1], "HSE06-D3(BJ)": [6.0, 8.2, 9.6], "ωB97M-V": [6.7, 8.7, 10.1], "spread": [1.9, 1.5]}}}, "fastest_reaction_by_r²SCAN+rVV10_at_250_C": {"equation": "OH* + triazole → C₂H₂N₃* + H₂O", "sort": "condensation of its N–H with the face's O–H group", "lengths_at_its_top_Å": {"N–H, parting": 1.89, "Si–O, parting": 2.54, "H–O, forming": 0.97, "Si–N, forming": 1.78}, "barrier_eV": {"r²SCAN+rVV10": 1.41, "rev-vdW-DF2": 1.45, "optB88-vdW": 1.49, "ωB97M-V": 1.41}, "top_eV": {"r²SCAN+rVV10": 0.42, "rev-vdW-DF2": 0.5, "optB88-vdW": 0.38, "HSE06-D3(BJ)": 0.48, "ωB97M-V": 0.42, "spread": "0.12 eV (29%)"}, "reaction_energy_with_the_by_product_in_the_gas_eV": {"r²SCAN+rVV10": 0.44, "rev-vdW-DF2": 0.41, "optB88-vdW": 0.35, "HSE06-D3(BJ)": 0.36, "ωB97M-V": 0.38, "spread": "0.09 eV (20%)"}, "desorption_barrier_of_the_by_product_eV": {"r²SCAN+rVV10": 0.21, "rev-vdW-DF2": 0.14, "optB88-vdW": 0.2, "HSE06-D3(BJ)": 0.15, "ωB97M-V": 0.18, "spread": "0.07 eV (33%)"}, "vibrations": "calculated", "log10_prefactor_per_second_at_250_C": 12.1}, "log10_rate_of_the_fastest_reaction_per_site_per_second": {"r²SCAN+rVV10": [-6.1, -4.9, -4.1], "rev-vdW-DF2": [-6.9, -5.6, -4.7], "optB88-vdW": [-5.9, -4.4, -3.7], "HSE06-D3(BJ)": [-6.8, -5.4, -4.5], "ωB97M-V": [-6.0, -4.9, -4.1], "spread": [1.0, 1.0]}, "other_reactions": [{"equation": "triazole → C₂H₂N₃* + H*, by N–H scission, opening one of the face's Si–O bonds", "notes_on_the_results": {"doubts": ["At 250 °C its product mostly falls back."]}}]}}, "inhibitor_layers": {"Cu(111)": {"form": "a layer of C₂H₂N₃ from triazole, held by N–Cu bonds (triazole → C₂H₂N₃* + ½ H₂)", "molecules_in_the_cell": 8, "molecules_per_nm2": 5.4, "height_Å": 3.9, "bonds_to_the_face": {"N–Cu": {"mean_Å": 2.02}}, "share_of_the_face_hidden_from_above": 0.95, "widest_opening_from_above_Å": 0.9, "widest_opening_with_one_missing_Å": 1.5, "energy_of_adding_the_first_eV": {"r²SCAN+rVV10": -0.91, "rev-vdW-DF2": -0.66, "optB88-vdW": -0.74, "spread": "0.25 eV (27%)"}, "loss_by_H₂": {"equation": "C₂H₂N₃* + H₂ → triazole + H*", "doubts": ["Where a top has no imaginary vibration, its softest one is taken as the reaction's.", "Some of these results are doubtful; see the notes after them."], "top_eV": {"r²SCAN+rVV10": 0.9, "rev-vdW-DF2": 0.95, "optB88-vdW": 0.96, "spread": "0.06 eV (7%)"}, "reaction_energy_with_the_by_product_in_the_gas_eV": {"r²SCAN+rVV10": 0.52, "rev-vdW-DF2": 0.38, "optB88-vdW": 0.58, "spread": "0.20 eV (38%)"}, "vibrations": "calculated", "log10_rate_per_molecule_per_second": {"r²SCAN+rVV10": [-7.8, -5.6, -4.1], "rev-vdW-DF2": [-8.4, -6.1, -4.5], "optB88-vdW": [-8.4, -6.1, -4.6], "spread": [0.6, 0.5, 0.5]}, "notes_on_the_results": {"doubts": ["Another proposed path, which might be lower, came to nothing in DFT.", "A stretch of its way has no located saddle, and a higher one may lie there.", "Its top has no imaginary vibration among the atoms that were moved, so it's very flat, or needs more of the face to move.", "This is of H₂'s binding. No bound state of the whole molecule was found.", "The layer is crowded, in that its weakest molecule gains 0.3 eV less than a lone one in r²SCAN+rVV10. Any one molecule's loss can relieve that, so a fast loss may only thin the layer."]}}}, "SiOCH": {"form": "a layer of C₂H₂N₃ from triazole, held by N–Si bonds, in place of some of the face's OH (triazole + OH* → C₂H₂N₃* + H₂O)", "doubts": ["Some of these results are doubtful; see the notes after them."], "molecules_in_the_cell": 1, "molecules_per_nm2": 0.7, "bonds_to_the_face": {"N–Si": {"for_each_molecule": 1.0, "mean_Å": 1.75}}, "share_of_the_face_hidden_from_above": 0.14, "widest_opening_from_above_Å": 11.1, "face's_protons_left_in_the_cell": {"O–H": 1}, "energy_of_adding_the_first_eV": {"r²SCAN+rVV10": 0.35, "rev-vdW-DF2": 0.34, "optB88-vdW": 0.26, "HSE06-D3(BJ)": 0.29, "ωB97M-V": 0.29, "spread": "0.09 eV (26%)"}, "notes_on_the_results": {"doubts": ["By r²SCAN+rVV10 this form wouldn't be taken up in 100 s at 100 Pa and then stay for a second, between 100 and 300 °C, so the layer may not form.", "The layer that we call full hides 14% of the face, not counting the face's own groups, and has an opening 11.1 Å wide. Molecules in another form might fill that."]}}}, "precursor_on_a_full_layer": {"Cu(111)": {"cell": "1.48 nm², with 164 atoms in the slab and its layer, 2×2 k-points and a cutoff of 510 eV", "whole_molecule": {"held_by": "no bond or hydrogen bond, going by distances", "shortest_distances_Å": {"its H to an inhibitor's N": 2.55}, "height_of_its_Ru_above_the_undisturbed_layer's_highest_heavy_atom_Å": 3.6, "bader_charge_of_the_bound_molecule_e": 0.31, "binding_energy_eV": {"r²SCAN+rVV10": -0.76, "rev-vdW-DF2": -0.78, "optB88-vdW": -1.09, "spread": "0.33 eV (43%)"}, "vibrations": "estimated", "desorption": {"log10_prefactor_per_second_at_250_C": 18.2, "log10_rate_constant_per_second": {"r²SCAN+rVV10": [12.0, 13.0], "rev-vdW-DF2": [10.3, 11.8, 12.8], "optB88-vdW": [6.6, 8.9, 10.4]}}}, "fastest_reaction_by_r²SCAN+rVV10_at_250_C": {"equation": "Ru(EtCp)₂ → C₁₄H₁₇Ru* + H*, by C–H scission", "doubts": ["Some of these results are doubtful; see the notes after them."], "sort": "scission of one of its C–H bonds", "lengths_at_its_top_Å": {"C–H, parting": 1.89}, "barrier_eV": {"rev-vdW-DF2": 2.25, "optB88-vdW": 2.34}, "reaction_energy_eV": {"r²SCAN+rVV10": 0.31, "rev-vdW-DF2": 0.72, "optB88-vdW": 0.5, "spread": "0.41 eV (132%)"}, "vibrations": "estimated", "log10_prefactor_per_second_at_250_C": 12.8, "notes_on_the_results": {"doubts": ["By r²SCAN+rVV10 at 250 °C its H could return within a second, so its rate holds only if that H is carried off.", "The search moved inhibitors by up to 2.3 Å across the face, and the energies include that. No barrier to those moves was calculated, so the layer may block more than this shows."]}}, "log10_rate_of_the_fastest_reaction_per_site_per_second": {"rev-vdW-DF2": [-18.0, -12.7], "optB88-vdW": [-15.5, -12.8, -11.0]}}, "SiOCH": "It wasn't calculated, since this layer isn't shown to stay at any of these temperatures, by any of the methods."}, "precursor_on_a_layer_with_one_molecule_missing": {"Cu(111)": {"cell": "1.48 nm², with 157 atoms in the slab and its layer, 2×2 k-points and a cutoff of 510 eV", "not_searched": ["The products of an attack at the N that anchors the inhibitor, with a ligand going to the face's Cu didn't keep their bonds as DFT relaxed them."], "whole_molecule": {"held_by": "no bond or hydrogen bond, going by distances", "height_of_its_Ru_above_the_undisturbed_layer's_highest_heavy_atom_Å": 3.6, "bader_charge_of_the_bound_molecule_e": 0.23, "binding_energy_eV": {"r²SCAN+rVV10": -0.76, "rev-vdW-DF2": -0.67, "optB88-vdW": -0.94, "spread": "0.27 eV (36%)"}, "vibrations": "estimated", "desorption": {"log10_prefactor_per_second_at_250_C": 18.2, "log10_rate_constant_per_second": {"r²SCAN+rVV10": [12.0, 13.0], "rev-vdW-DF2": [11.6, 12.9, "at once"], "optB88-vdW": [8.3, 10.2, 11.5]}}}, "fastest_reaction_by_r²SCAN+rVV10_at_250_C": {"equation": "Ru(EtCp)₂ → C₁₄H₁₇Ru* + H*, by C–H scission", "doubts": ["Some of these results are doubtful; see the notes after them."], "sort": "scission of one of its C–H bonds", "lengths_at_its_top_Å": {"C–H, parting": 1.64}, "reaction_energy_eV": {"optB88-vdW": 0.85}, "vibrations": "estimated", "log10_prefactor_per_second_at_250_C": 12.2, "notes_on_the_results": {"doubts": ["By r²SCAN+rVV10 at 250 °C its H could return within a second, so its rate holds only if that H is carried off.", "Its saddle wasn't followed down to the reactants and the products.", "The search moved inhibitors by up to 2.3 Å across the face, and the energies include that. No barrier to those moves was calculated, so the layer may block more than this shows."]}}}, "SiOCH": "It wasn't calculated, since this layer isn't shown to stay at any of these temperatures, by any of the methods."}, "comparison": {"about": "These are calculated steps on ideal slabs, and no forecast of whether or where a film grows, even where the methods agree. A rule that we built on such steps called 22 of 50 published cases of selective deposition rightly (44%), where always saying “no selectivity” gets 25. What follows comes from the same states as the rates above. The precursor's uptake is how often an empty site gains it for at least a second. Where the bound molecule stays that long, every collision is assumed to count, less any that a calculated saddle before that state turns back. Otherwise it's the collisions times the chance of its likeliest reaction that leaves its central atom there. It has a range where a product can fall back or carry that atom off, or where the whole molecule, if it ignored its neighbours, would fill most sites but leaves within a second, as the further step that uses that state up takes a second or no time. Where r²SCAN+rVV10 has a by-product leave within that second, its calculated exit is the further step, and gives no range. By our own criterion the inhibitor stays where a lone molecule takes the layer's form within 100 s at 100 Pa, and then can't return to the gas within a second. A form that loses an H to a metal, or an acidic one to a bare metallic nitride's N or a metal's adsorbed O (whose hop to the metal is assumed), stays instead unless it's over 0.2 eV uphill in free energy, with that H adsorbed or gone as H₂ at 0.1 Pa, and always where we lack the H's energy. The layer is then taken to be complete, unless heat removes one of its molecules, or takes one over the top of a scission on a metal (other than a β hydrogen's), within a second, which may only thin it, and the precursor then has no rate. Nor has it where a form that wouldn't last crosses such a top, or loses one of two fragments other than H, sooner than it returns to the gas. Otherwise, where no form stays the surface is taken to be clean, though a few molecules may still break there, and where only another form does, whose layer wasn't calculated, the precursor has no rate. A layer is full by our own cut-off on what a further molecule gains, and a missing molecule's site is as it was before the inhibitor came. Further bonds, cross-links and reactions of a molecule's leftover ligands are left out, and only a few sorts of loss were searched. A form that has given off a by-product is assumed not to return, though on a hydroxylated oxide it might, by taking a neighbouring OH's proton.", "the_inhibitor's_fate": {"Cu(111)": {"note": "These leave out its decomposition, which has no calculated rate.", "r²SCAN+rVV10": ["stays unless it decomposes", "stays unless it decomposes", "stays unless it decomposes"], "rev-vdW-DF2": ["stays but may not fill its layer", "stays but may not fill its layer", "stays but may not fill its layer"], "optB88-vdW": ["stays unless it decomposes", "stays but may not fill its layer", "stays but may not fill its layer"]}, "SiOCH": {"r²SCAN+rVV10": ["reacts too slowly to stay", "reacts too slowly to stay", "reacts too slowly to stay"], "rev-vdW-DF2": ["reacts too slowly to stay", "reacts too slowly to stay", "reacts too slowly to stay"], "optB88-vdW": ["reacts too slowly to stay", "reacts too slowly to stay", "reacts too slowly to stay"], "HSE06-D3(BJ)": ["reacts too slowly to stay", "reacts too slowly to stay", "reacts too slowly to stay"], "ωB97M-V": ["reacts too slowly to stay", "reacts too slowly to stay", "reacts too slowly to stay"]}}, "log10_of_the_precursor's_uptake_on_Cu(111)_over_that_on_SiOCH": {"without the inhibitor": {"r²SCAN+rVV10": ["16.4 to 22.8", 15.8, 12.6], "rev-vdW-DF2": ["12.1 to 15.0", 11.2, 8.9], "optB88-vdW": ["9.4 to 18.1", 9.8, 7.6], "spread": [7.8, 6.0, 5.0]}}, "at_250_C": {"the inhibitor": "By r²SCAN+rVV10, on Cu(111) the inhibitor stays unless it decomposes, and on SiOCH it reacts too slowly to stay. On Cu(111) the layer's form lasts only if the H that it loses is carried off. On Cu(111) no rate is given for the layer's loss by heat. On SiOCH the inhibitor would react in about 10^4.9 s, so a longer dose or a slightly lower barrier would leave some of it.", "without the inhibitor": "By r²SCAN+rVV10, on Cu(111) the precursor is taken up by reacting (Ru(EtCp)₂ → C₁₄H₁₇Ru* + H*, by C–H scission), at about 10^1 s⁻¹. On Cu(111) that holds only if the H that it loses doesn't return. On SiOCH the precursor is taken up by reacting (O–H* + Ru(EtCp)₂ → O–Ru(EtCp)* + EtCpH), at under 10^-10 s⁻¹. On SiOCH part of that reaction's way has no calculated top, so the rate may be too high. Its calculated uptake is at least tenfold faster on Cu(111) by all 3 methods."}}, "run_times": {"about": "Measured hours of all the calculations that this pair draws on, most of which other records share. A card is a GPU.", "programs": ["dft", "dft", "PET-MAD-S 1.6.0", "dft-python", "simple-dftd3 1.7"], "r²SCAN+rVV10": {"core_hours": 1759.87, "card_hours": 0.04}, "rev-vdW-DF2": {"core_hours": 163.36}, "optB88-vdW": {"core_hours": 180.01}, "HSE06-D3(BJ)": {"core_hours": 0.28, "card_hours": 0.08}, "ωB97M-V": {"core_hours": 0.61, "card_hours": 0.18}, "searches, and other runs": {"core_hours": 638.94, "card_hours": 0.26}}}